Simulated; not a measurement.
{"formula": "GaTeF", "space_group": "Pm", "property": "orbital make-up of the electronic states", "method": {"name": "r²SCAN+rVV10, with Löwdin's projections of the states", "program": "our DFT code", "known_error": "In our tests on 61 crystals, our DFT code and VASP agreed within 0.05 eV on a centre and 1 point on a share nine times in ten, but another choice of orbitals often changes a share by 10 to 60% of itself, and typically moves a centre by 0.1 eV, or by 0.3 for an early metal's d and 0.7 for a metal's p."}, "notes": ["Our DFT code projects the states on free atoms' orbitals, made orthogonal by Löwdin's method, and our own script averages over energy, so counts and shares are approximate.", "A shell's centre is the mean energy of the middle 80% of its filled states, over all its element's atoms, and its marks are the means around their 10% and 90% points. Its count includes its share of the bonds, so a formally empty shell has one too.", "Energies are from the valence-band top, and states are counted down to −12 eV, or −17 for Ga 4s and Te 5s. A shell may have gaps between its marks, so its centre is a mean and needn't be a level. Weight in a distant band can pull a mark far out, and the centre too.", "The shares of the highest filled and the lowest empty state are means over any states that are degenerate with them. Those within 0.3 eV can differ, since a flatter band nearby can outweigh that state.", "The rest of the states lies in shells that aren't named, such as most elements' outer s, or in no orbital, as between the atoms.", "These states are calculated without spin–orbit coupling, which would split Te 5p.", "The remaining notes are on the crystal's structure and ground state.", "The gap in r²SCAN+rVV10 is typically 20 to 30% too narrow, by our tests.", "With spin–orbit coupling a gap in r²SCAN+rVV10 is usually too narrow, so it needn't be nearer the real one than the gap without."], "caution": "Some of these results are doubtful; see the notes after them.", "structure": {"cell": {"a": 5.238, "b": 4.129, "c": 6.545, "beta": 105.33}, "sites": [["Ga", "1a", 0, 0, 0], ["Ga", "1b", 0.1374, 0.5, 0.5249], ["Te", "1a", 0.8468, 0, 0.3501], ["Te", "1b", 0.2873, 0.5, 0.9383], ["F", "1a", 0.6996, 0, 0.7894], ["F", "1b", 0.4294, 0.5, 0.433]], "relaxed_in": "r²SCAN+rVV10", "starting_structure": "a calculated one from the Alexandria database"}, "values": {"filled_shells": {"Ga 4s": {"electrons_per_atom": 1.0, "centre_eV": -5.92, "lower_mark_eV": -11.0, "upper_mark_eV": -2.7}, "Ga 4p": {"electrons_per_atom": 1.5, "centre_eV": -4.22, "lower_mark_eV": -10.8, "upper_mark_eV": -0.9}, "Te 5s": {"electrons_per_atom": 1.7, "centre_eV": -10.35, "lower_mark_eV": -11.4, "upper_mark_eV": -4.9}, "Te 5p": {"electrons_per_atom": 4.0, "centre_eV": -1.93, "lower_mark_eV": -5.0, "upper_mark_eV": -0.5}, "F 2p": {"electrons_per_atom": 5.6, "centre_eV": -3.83, "lower_mark_eV": -5.8, "upper_mark_eV": -2.3}}, "shares_within_0.3_eV_of_the_valence_band_top_percent": {"Te 5p": 77, "Ga 4p": 10, "F 2p": 8, "Te 5s": 2, "Ga 4s": 1, "the rest": 2}, "shares_within_0.3_eV_of_the_conduction_band_bottom_percent": {"Ga 4s": 33, "Te 5p": 27, "Ga 4p": 20, "Te 5s": 9, "F 2p": 3, "the rest": 8}, "shares_of_the_highest_filled_state_percent": {"Te 5p": 83, "Ga 4p": 11, "F 2p": 4, "the rest": 2}, "shares_of_the_lowest_empty_state_percent": {"Ga 4s": 31, "Te 5p": 27, "Ga 4p": 22, "Te 5s": 10, "F 2p": 3, "the rest": 8}}, "ground_state": {"method": "r²SCAN+rVV10", "program": "our DFT code", "energy_above_hull_meV_per_atom": 112, "magnetic_order": "none"}, "notes_on_the_results": {"notes": ["What a shell has below the lowest energy that is counted, as in the 2s bands of N, O and F, is left out, so its count can be short. That limit may run through a band here, so the marks and centres of Ga 4p may depend on it.", "The remaining notes are on the crystal's structure and ground state.", "The crystal's relaxation moved far from the starting structure."]}, "run_times": {"this_property": ["Our DFT code, r²SCAN+rVV10 single point with density of states (6 atoms, 120 k-points, 1,386-point k-mesh for the density of states): 25 s on 16 vCPUs (AMD EPYC)."]}}